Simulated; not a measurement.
{"property": "adsorption energy", "adsorbate": "SiH4", "adsorbate_name": "silane", "adsorbate_formula": "H4Si", "surface": "bare tetragonal SrTiO₃(001), TiO₂-ended", "series": ["Adsorption of the hydrides of Si, P, S and Cl on bare tetragonal SrTiO₃(001), TiO₂-ended, changing the element", "Adsorption of the chlorosilanes on bare tetragonal SrTiO₃(001), TiO₂-ended, changing the number of Cl", "Adsorption of SiH4 on bare TiO₂ and SrTiO₃, changing the form and face"], "definition": "The energy of the slab with one adsorbate, less those of the relaxed clean slab and the free adsorbate, so that a negative one means binding. It has no zero-point, thermal or spin–orbit term.", "method": "Plane-wave PAW DFT, with a dipole correction and Gaussian smearing of 0.01 eV, extrapolated to none. r²SCAN+rVV10 relaxed the slabs at a cutoff of 570 eV with a shifted 2×2 mesh. rev-vdW-DF2, RPBE-D3, HSE06-D3 and ωB97M-V are self-consistent single points on those structures, at 510 eV (570 for ωB97M-V). D3 is the dftd3 library's, with zero damping for RPBE and Becke–Johnson damping for HSE06. The free adsorbate is in a box, at Γ. The DFT code's cutoffs are the middle of a smooth edge, and its single points have its search for lower electronic states. The slab's runs have no spin, and that with the adsorbate was tested for a magnetic state.", "slab": "The slab was cut from the bulk crystal, with 5 planes, of which the lowest 2 are held. Its back is bare and relaxed. Its cell has 24 Ti, 64 O and 16 Sr, and one adsorbate on one side, which is 0.83 per nm².", "search": "The learned potential PET-MAD with D3 proposed poses from 80 starts and 48 further moves. DFT took a few steps in 1 trial, and went on to relax 1. The search was for the whole molecule, and didn't look for its reactions, whose products may lie much lower. Starts were put in contact, so a barrier may lie between the gas and a structure here.", "known_errors": "Against 25 measured energies of small molecules on bare MgO, TiO₂ and ZnO, r²SCAN+rVV10 passed our check. It missed them by 0.12 eV on average (20% of their mean), always binding too strongly, and changes between like cases by 0.08 eV (23%). The other methods' errors in the energies were 9% in rev-vdW-DF2, 17% in RPBE-D3, 24% in HSE06-D3 and 19% in ωB97M-V. None of those adsorbates had Si, so this case counts as unchecked. In 76 adsorptions of molecules on silicon and, less often, its oxide and nitride, mostly weak ones, the mean differences from our values corrected to CCSD(T) were 8% (0.05 eV) for r²SCAN+rVV10, 10% for rev-vdW-DF2, 12% for ωB97M-V, 15% for RPBE-D3 and 17% for HSE06-D3. In 70 random cases, two searches that were at least as thorough as this one differed by over 0.05 eV in five (by up to 1.2 eV, or about 50%), and in a sixth only one of them found a minimum with the molecule whole. So a lower structure is missed in a few per cent or more. In 25 cases, 1.3 to 2 times the area moved the energy by 0.02 eV on average (1%), and 0.19 at most. In 27 cases on nine crystalline faces, a slab half as thick again moved it by 0.01 eV on average (1%) and 0.08 at most, but on rutile TiO₂(110) the thickness moved it by up to 0.3 eV (12%).", "notes": ["This slab is the plain cut of the crystal's low-temperature form, and leaves out any reconstruction of the real face."], "adsorption_energy_eV": {"r²SCAN+rVV10": -1.39, "rev-vdW-DF2": -1.08, "RPBE-D3": -0.98, "HSE06-D3": -1.66, "ωB97M-V": -1.47}, "agreement": "The 5 functionals agree on the sign. They span 0.68 eV, or 49% of r²SCAN+rVV10's value.", "log10_of_the_desorption_rate_per_s": {"about": "Only an estimate, which takes the binding energy for the barrier. Its prefactor of 1e15 per second is assumed, and could be off by two or three powers of ten. Each 0.1 eV of error in the energy is about another, and r²SCAN+rVV10 mostly binds too strongly, so the true rate is probably higher, and may lie outside the range. A reaction may come first.", "150 °C": {"r²SCAN+rVV10": -2, "range_over_the_functionals": [-5, 3]}, "300 °C": {"r²SCAN+rVV10": 3, "range_over_the_functionals": [0, 6]}}, "in_r²SCAN+rVV10": {"geometry": {"about": "A bond here is a distance within 0.4 Å of the sum of two covalent radii, or 0.3 Å with H.", "binding": "Its Si is bonded to 1 O of the surface; 2 of its H are each bonded to 1 Ti of the surface.", "bonds_to_the_surface": {"adsorbate Si (which had bonds to 4 H) to surface O (which had bonds to 2 Sr and 2 Ti)": {"ang": [1.67], "bond_index_ICOBI": [0.71]}, "adsorbate H (which had bonds to 1 Si) to surface Ti (which had bonds to 5 O)": {"ang": [1.87, 1.87], "bond_index_ICOBI": [0.3, 0.3]}}, "height_of_its_lowest_Si_over_the_outermost_O_and_Ti_ang": 1.87, "its_most_changed_bonds_free_and_adsorbed_ang": {"Si–H": [[1.481, 1.666], [1.481, 1.663], [1.481, 1.484], [1.481, 1.483]]}, "largest_move_in_the_slab_but_for_H_ang": {"Ti": 0.27}, "shortest_distance_to_its_periodic_images_ang": 8.93}, "parts_of_the_energy_eV": {"straining_the_slab": 0.9, "straining_the_adsorbate": 2.47, "joining_the_two_in_those_shapes": -4.76}, "rVV10's_term_within_the_whole_eV": -0.22, "bader_charges_e": {"net_on_the_adsorbate's_atoms": 0.26, "at_its_closest_bonds_before_and_after": {"adsorbate Si (which had bonds to 4 H)": [2.77, 2.94], "surface O (which had bonds to 2 Sr and 2 Ti)": [-1.25, -1.55], "adsorbate H (which had bonds to 1 Si)": [-0.69, -0.66], "surface Ti (which had bonds to 5 O)": [2.29, 2.26]}}, "dipole_of_the_free_adsorbate_debye": 0.0, "shift_of_the_vacuum_level_on_adsorption_eV": 0.3, "vibrations": {"about": "Harmonic and unscaled. The slab is fixed but for atoms bonded to the adsorbate (unless 6.5 or more times as heavy as their partner), so some modes are partly the slab's. The zero-point change is with all of it fixed. The adsorbed list has only modes with over 12% of their kinetic energy on the adsorbate, so it may lack the Si–O stretching against the surface, in which mostly the slab's lighter atom moves. Modes against the surface are rough, and those under 100 cm⁻¹ aren't listed.", "free_per_cm": [2243, 2243, 2242, 2233, 977, 977, 908, 907, 907], "adsorbed_per_cm": [2208, 2190, 1590, 1511, 1366, 1353, 1034, 865, 857, 770, 721, 528, 491, 464, 242, 239, 106], "change_of_zero_point_energy_on_adsorption_eV": 0.12}, "structure": {"about": "In Å, from the slab's nearest atom, with z along the outward normal.", "cell_ang": [[11.005, 0.0, 0.0], [0.0, 11.005, 0.0], [0.0, 0.0, 25.0]], "adsorbate": ["Si 0.05 0.05 1.67", "H -0.81 -0.81 2.51", "H 1.22 -1.13 1.63", "H 0.97 0.97 2.38", "H -1.14 1.22 1.64"], "nearest_atoms_of_the_slab": ["O 0.00 0.00 0.00", "Ti 1.41 -1.61 -0.16", "Ti -1.61 1.42 -0.17", "O -0.03 2.77 -0.24", "O 2.77 -0.03 -0.25", "O -2.77 0.01 -0.21", "O 0.02 -2.78 -0.19", "O 2.77 -2.80 -0.19", "O -2.81 2.77 -0.20", "O 2.73 2.71 -0.19", "O 1.30 -1.36 -2.10", "O -1.37 1.33 -2.10", "O -2.75 -2.76 -0.18"]}}, "orbital_levels_from_the_vacuum_eV": {"about": "A thin slab's edges differ from a thick crystal's, and may be those of either face. An empty level within 1.2 eV of the vacuum is left out.", "r²SCAN+rVV10": {"clean_slab_over_the_whole_zone": {"highest_filled": -5.5, "lowest_empty": -3.78}, "free_adsorbate": {"highest_filled": -8.83}, "clean_slab_on_the_mesh": {"highest_filled": -5.65, "lowest_empty": -3.76}, "with_the_adsorbate_on_the_mesh": {"highest_filled": -5.96, "lowest_empty": -4.08, "shares_of_those_on_the_adsorbate": [0.0, 0.0]}}, "HSE06": {"clean_slab_over_the_whole_zone": {"highest_filled": -6.16, "lowest_empty": -3.3}, "free_adsorbate": {"highest_filled": -9.45}, "clean_slab_on_the_mesh": {"highest_filled": -6.31, "lowest_empty": -3.28}, "with_the_adsorbate_on_the_mesh": {"highest_filled": -6.62, "lowest_empty": -3.59, "shares_of_those_on_the_adsorbate": [0.0, 0.0]}}}, "runs_below": "They are those on the slab with its adsorbate, and any that ran out of memory. The references' had like inputs, and are left out with their warnings. The first steps were stopped after six on purpose, which the DFT code can call a failure.", "run_times": ["search for poses with the learned potential PET-MAD-S 1.6.0 and D3 (109 atoms): 1,002 s on 16 vCPUs (Intel Xeon).", "r²SCAN+rVV10 first steps from several poses in the DFT code (109 atoms): 207 s on 8 vCPUs (Intel Xeon).", "r²SCAN+rVV10 forces at displaced structures, for vibrations, in the DFT code (109 atoms): 1,654 s on 8 vCPUs (AMD EPYC).", "r²SCAN+rVV10 single point (109 atoms): 625 s on 16 vCPUs (Intel Xeon).", "rev-vdW-DF2 and RPBE single points (109 atoms): 98 s on 8 vCPUs (Intel Xeon).", "run in the DFT code that needed more memory, 4 runs: 461 to 1,941 s each on 8 vCPUs (AMD EPYC, Intel Xeon).", "HSE06 single point (109 atoms): 542 s on 16 vCPUs (AMD EPYC).", "ωB97M-V single point (109 atoms): 2,117 s on 16 vCPUs (AMD EPYC)."]}